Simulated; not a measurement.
{"formula": "Sr4P2IBr", "space_group": "R-3m", "property": "refractive index and optical absorption", "method": {"name": "r²SCAN+rVV10 by independent particles, moved to HSE06's gap, without excitons, local fields, phonons or spin–orbit coupling", "program": "dft", "known_error": "In our tests on 54 crystals with direct gaps over 1.2 eV, it missed the refractive index measured below the gap by 3% on average, while Abbe numbers were about a quarter too high, and absorption near the edge was often only half the measured."}, "notes": ["If p, d or f levels of I form a band edge, spin–orbit coupling mixes them, which can brighten a weak or forbidden transition, though not one that parity forbids, and can shrink the spread between polarisations.", "The onsets share the error of HSE06's gap. In our tests on 150 semiconductors to which it gave 1 to 4 eV, HSE06 missed the measured gap by 0.3 eV on average, and was up to about 1 eV too narrow in ionic ones.", "Coordinates of k are in the reciprocal axes of the conventional cell.", "The remaining notes are on the crystal's structure and ground state.", "The gap in r²SCAN+rVV10 is typically 20 to 30% too narrow, by our tests."], "structure": {"cell": {"a": 4.477, "c": 45.223}, "sites": [["Sr", "6c", 0, 0, 0.12], ["Sr", "6c", 0, 0, 0.3858], ["P", "6c", 0, 0, 0.2471], ["I", "3a", 0, 0, 0], ["Br", "3b", 0, 0, 0.5]], "relaxed_in": "r²SCAN+rVV10", "starting_structure": "a calculated one, made by putting other elements into a structure from the Materials Project or the Crystallography Open Database and relaxing it with the learned potential PET-OMat"}, "values": {"refractive_index_at_long_wavelengths": 2.27, "electronic_permittivity": 5.17, "refractive_index_at_589_nm": 2.52, "refractive_index_at_589_nm_by_polarisation": {"across c": 2.54, "along c": 2.48}, "birefringence_at_long_wavelengths": 0.006, "birefringence_at_589_nm": 0.063, "abbe_number": null, "onset_of_direct_absorption_at_1_per_μm_eV": 2.38, "onset_above_band_gap_eV": 0.14, "onset_of_direct_absorption_at_10_per_μm_eV": 2.76, "direct_absorption_at_589_nm_per_μm": 0, "efficiency_of_an_ideal_solar_cell_0.5_μm_thick_by_direct_absorption_percent": 13.6}, "ground_state": {"method": "r²SCAN+rVV10", "program": "dft", "energy_above_hull_meV_per_atom": 1, "magnetic_order": "none"}, "notes_on_the_results": {"notes": ["Every transition is moved up by 0.48 eV, which makes the least direct gap 2.37 eV, as in HSE06. The band gap in HSE06 is 2.25 eV, and without phonons nothing is absorbed between the two.", "The transition across r²SCAN+rVV10's least direct gap, at the zone-boundary point k = (0, 0.5, 1), is weak: its Kane energy 2|p|²/m is 0.70 eV, as a mean over polarisations (1.0 across c and 0.00 along c). That is summed over the 2 transitions within about 0.03 eV of the lowest. The first transition at that point whose mean Kane energy is 1 eV or more lies 0.85 eV higher.", "Some polarisation reaches 1 per μm at 2.37 eV, and at 2.55 eV all of them do, a spread of 0.18 eV. By axis, it is first reached at 2.37 eV across c and 2.55 eV along c.", "Up to 9 eV, the mean ε₂, smoothed by 0.1 eV, has peaks of 6.5 at 4.3 eV, 5.2 at 5.8 eV and 6.0 at 7.2 eV.", "The mean index rises by 0.3403 from 656 to 486 nm, for an Abbe number of 4.5, which doesn't count, since the crystal absorbs at or near those wavelengths.", "Sunlight (AM1.5G) offers 9.8 mA/cm² above the band gap of 2.25 eV, of which a film 500 nm thick on a mirror, with no reflection at its front, absorbs 7.6 by direct transitions. With only the radiative loss of a perfect absorber with that gap, a film's efficiency would be 13.6%."]}, "run_times": {"this_property": ["HSE06 single point with band energies (8 atoms, 49 k-points, bands at 3 k-points): 18 s on 16 vCPUs (Intel Xeon).", "r²SCAN+rVV10 single point with independent-particle optics (8 atoms, 100 k-points, 103 bands, k·p interpolation between the k-points): 49 s on 4 vCPUs (Intel Xeon).", "r²SCAN+rVV10 single point with independent-particle optics (8 atoms, 100 k-points, 1 k-point for the optics, 37 empty bands): 30 s on 4 vCPUs (Intel Xeon).", "Together these used 10 vCPU-minutes."]}}